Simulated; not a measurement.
{"formula": "C18H18Cl2N2", "space_group": "P2_1/c", "property": "relaxed structure and formation energy", "method": {"name": "r²SCAN+rVV10", "program": "dft", "known_error": "On molecular and organic crystals with hydrogen in our tests, none with a Hubbard U, it put 14 formation energies 0.1 eV per atom below their measured enthalpies, and made volumes 5% too small, on average. Its competing phases and elements may have used any of our builds. Put on one zero, their energies agreed within 0.13 meV per atom in nine of ten, but about one magnetic run in fifty ended in another state."}, "notes": ["The hull is built from a list of measured and predicted phases of these elements, in the same method. Most of those were relaxed by a learned potential and then loosely by DFT, which in a few left the potential's cell as it was.", "The formation energy leaves out zero-point energy, which matters with so much hydrogen.", "The cohesive energy is relative to free atoms, and not to free molecules.", "An organic compound can lie far above the hull and still keep, since its bonds change only over high barriers.", "The groups are judged by their atoms' distances, and leave out bonds to metals.", "A label such as C1 counts that element's sites, in the structure's order.", "The formation energy is relative to graphite, H₂ molecules, N₂ molecules and Cl₂ molecules.", "Our list of phases has no other structure of this formula, so none was compared.", "In a crystal of molecules, the gap in r²SCAN+rVV10 was typically 35 to 45% narrower than by G₀W₀ in our tests."], "structure": {"cell": {"a": 7.589, "b": 7.131, "c": 15.94, "beta": 114.91}, "sites": [["C", "4e", 0.0156, 0.0796, 0.0326], ["C", "4e", 0.1159, 0.7453, 0.5025], ["C", "4e", 0.1803, 0.5352, 0.7927], ["C", "4e", 0.2115, 0.1985, 0.1805], ["C", "4e", 0.2336, 0.1539, 0.2706], ["C", "4e", 0.2684, 0.1253, 0.6617], ["C", "4e", 0.3063, 0.205, 0.8369], ["C", "4e", 0.3421, -0.0096, 0.7304], ["C", "4e", 0.3607, 0.0289, 0.8192], ["H", "4e", 0.0483, 0.528, 0.8043], ["H", "4e", 0.1017, 0.6587, 0.947], ["H", "4e", 0.0813, 0.6802, 0.0536], ["H", "4e", 0.1534, 0.6318, 0.7357], ["H", "4e", 0.266, 0.6981, 0.5386], ["H", "4e", 0.2559, 0.0966, 0.5927], ["H", "4e", 0.2956, 0.5909, 0.8558], ["H", "4e", 0.3842, 0.6459, 0.2149], ["H", "4e", 0.4177, 0.574, 0.374], ["N", "4e", 0.1519, 0.0578, 0.1139], ["Cl", "4e", 0.3311, 0.249, 0.4491]], "relaxed_in": "r²SCAN+rVV10", "before_relaxation": {"source": "a measured one from the Crystallography Open Database", "space_group": "P2_1/c", "cell": {"a": 8.032, "b": 7.372, "c": 16.116, "beta": 116.3}, "sites": [["C", "4e", 0.0165, 0.0756, 0.0339], ["C", "4e", 0.1258, 0.7225, 0.4926], ["C", "4e", 0.1804, 0.5274, 0.7851], ["C", "4e", 0.2181, 0.2018, 0.1783], ["C", "4e", 0.2349, 0.1568, 0.2663], ["C", "4e", 0.273, 0.1286, 0.6617], ["C", "4e", 0.3054, 0.2084, 0.8335], ["C", "4e", 0.3435, 0.0005, 0.731], ["C", "4e", 0.3595, 0.0403, 0.8179], ["H", "4e", 0.0675, 0.5182, 0.7916], ["H", "4e", 0.1004, 0.7017, 0.9399], ["H", "4e", 0.1217, 0.7058, 0.0414], ["H", "4e", 0.1616, 0.607, 0.7346], ["H", "4e", 0.247, 0.6696, 0.5136], ["H", "4e", 0.262, 0.1013, 0.6031], ["H", "4e", 0.2772, 0.5748, 0.8412], ["H", "4e", 0.3801, 0.6124, 0.2192], ["H", "4e", 0.4062, 0.5453, 0.3651], ["N", "4e", 0.1636, 0.0643, 0.1098], ["Cl", "4e", 0.3276, 0.2467, 0.4446]]}}, "values": {"formation_energy_eV_per_atom": -0.054, "energy_above_hull_meV_per_atom": 238, "cohesive_energy_eV_per_atom": 4.88, "band_gap_eV": 2.57, "gap_is_direct": false, "least_direct_gap_eV": 2.65, "density_g_per_cm3": 1.41, "volume_Å3_per_atom": 9.78, "magnetic_order": "none", "covalent_groups_of_non_metals_per_formula_unit": {"C18H18Cl2N2": 1}, "dimensions_of_bonding": 0, "is_polar": false, "nearest_neighbours_Å": {"C–H": 1.08, "C–N": 1.28, "C–C": 1.39, "C–Cl": 1.75}, "neighbours": {"C1 and C4": "1 N at 1.28 to 1.39 Å and 2 C at 1.40 to 1.49 Å", "C2 and C3": "3 H at 1.09 Å and 1 C at 1.49 Å", "C5": "3 C (1 at 1.39, 1 at 1.41 and 1 at 1.49 Å)", "C6, C8 and C9": "1 H at 1.08 Å and 2 C at 1.39 to 1.40 Å (C–C–C 118 to 121°)", "C7": "2 C at 1.39 Å (124° apart) and 1 Cl at 1.75 Å", "H1, H2, H3, H4, H5, H6, H7, H8 and H9": "1 C at 1.08 to 1.09 Å", "N": "2 C at 1.28 and 1.39 Å (123° apart)", "Cl": "1 C at 1.75 Å"}, "lowest_mixture_of_other_formulas": [{"formula": "C", "share_of_atoms": 0.388}, {"formula": "CH4", "space_group": "I-43m", "share_of_atoms": 0.312, "formation_energy_eV_per_atom": -0.258, "structure_is_from": "the Materials Project"}, {"formula": "NH4Cl", "space_group": "P-43m", "share_of_atoms": 0.3, "formation_energy_eV_per_atom": -0.706, "structure_is_from": "the Materials Project"}], "energy_above_that_mixture_meV_per_atom": 238}, "measured": ["Measured at an unlisted temperature: a = 8.032 Å, b = 7.372 Å, c = 16.116 Å and β = 116.30° (Yuan et al., Acta Crystallographica E, 2012; COD 2233085). The relaxed volume is 8.6% smaller. In the measured cell, the relaxed fractional coordinates put every atom but H within 0.27 Å of its measured place, and every H within 0.49 Å. A measured place of H is often rough, above all where it was found with X-rays, which hardly see H and put it too near the atom that it is bonded to."], "notes_on_the_results": {"notes": ["DFT reaches this structure both by itself and after a learned potential has taken the relaxation's first steps. No distortion of lower symmetry was looked for, except any that an order of spins or orbitals brings, so the crystal may be unstable against one.", "Its volume ends 9% smaller than in the measured structure from which it began. The calculation leaves out thermal and zero-point expansion.", "The strongest bonds, judged by their lengths, form separate C₁₈H₁₈N₂Cl₂ groups, and the shortest contact between those is H–H at 2.31 Å. Between atoms other than H it is C–C at 3.35 Å.", "No moments survive from a start with parallel spins.", "The band gap is indirect, from the zone-boundary point k = (0.5, 0, 0) to a point near k = (0.5, 0.42, 0). The least direct gap lies at a point near k = (0.5, 0.25, 0). Here k is in the reciprocal axes of the conventional cell."]}, "run_times": {"relaxation_and_ground_state": ["The learned potential PET-MAD, first guess at the structure, which DFT may not use (80 atoms): 58 s on 4 vCPUs (AMD EPYC).", "r²SCAN+rVV10 single point, 2 runs (80 atoms, 12 k-points, spin-polarised): 14 to 18 s each on 16 vCPUs (Intel Xeon).", "r²SCAN+rVV10 relaxation, 4 runs (80 atoms): from 16 s (12 k-points, 2 steps) to 37 s (8 k-points, 12 steps) on 16 vCPUs (Intel Xeon), summing to 1.9 min.", "r²SCAN+rVV10 single point with band energies, 3 runs (80 atoms, 12 k-points): from 15 s (bands at 19 k-points) to 25 s (bands at 27 k-points) on 16 vCPUs (Intel Xeon), summing to 59 s.", "Together these used 58 vCPU-minutes."]}}